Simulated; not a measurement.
{"formula": "PNF2", "space_group": "Cmc2_1", "property": "Pockels effect", "method": {"name": "r²SCAN perturbation theory for χ⁽²⁾, the Raman tensors and the Born charges, and r²SCAN+rVV10 finite displacements for the vibrations at Γ, in a clamped cell at 0 K and at low optical frequency", "program": "The DFT code, with our own scripts for combining those by Veithen, Gonze and Ghosez's formula", "known_error": "In our tests on ten bulk crystals with gaps over 1.5 eV in r²SCAN, a main entry was typically 16% from the measured one and 0.6 to 1.3 times it, but three or four times off against films of AlN and GaN, and other entries were rougher."}, "notes": ["r is in Voigt's notation, with x, y and z along a, b and c. Symmetry gives the entries that aren't listed, and all change sign in the inverted crystal.", "Each largest value is over all polarisations of the light and directions of the field. The field's sense, which isn't given, is the one that makes r positive, and its parts' signs follow that.", "A field E changes the refractive index n by −n³rE/2.", "The remaining notes are on the crystal's structure and ground state.", "The gap of a halide in r²SCAN+rVV10 is typically 25 to 35% too narrow, by our tests."], "values": {"largest_r_pm_per_V": 1.75, "largest_n3r_pm_per_V": 7.12, "largest_n3r_over_the_permittivity_along_the_field_pm_per_V": 1.45, "of_the_largest_r": {"light_polarised": "along b", "field": "along c", "electrons_part_pm_per_V": 0.59, "ions_part_pm_per_V": 1.17, "clamped_permittivity_along_the_field": 4.92, "vibrations_that_give_most": [{"frequency_cm-1": 624, "part_pm_per_V": 1.14, "kinetic_energy": "50% on N, 35% on F and 15% on P"}, {"frequency_cm-1": 183, "part_pm_per_V": 0.63, "kinetic_energy": "63% on F, 21% on N and 16% on P"}, {"frequency_cm-1": 348, "part_pm_per_V": -0.57, "kinetic_energy": "73% on F, 15% on P and 11% on N"}]}, "of_the_largest_n3r": {"light_polarised": "along c", "field": "along c", "refractive_index": 1.64, "r_pm_per_V": 1.62, "electrons_part_pm_per_V": 1.19, "ions_part_pm_per_V": 0.42, "vibrations_that_give_most": [{"frequency_cm-1": 348, "part_pm_per_V": 1.05, "kinetic_energy": "73% on F, 15% on P and 11% on N"}, {"frequency_cm-1": 624, "part_pm_per_V": -0.84, "kinetic_energy": "50% on N, 35% on F and 15% on P"}]}, "r_pm_per_V": {"r23": 1.75, "r33": -1.62, "r42": 0.87, "r13": 0.49, "r51": 0.24}, "electrons_parts_pm_per_V": {"r23": 0.59, "r33": -1.19, "r42": 0.48, "r13": 0.22, "r51": 0.17}, "ions_parts_pm_per_V": {"r23": 1.17, "r33": -0.42, "r42": 0.39, "r13": 0.26, "r51": 0.07}, "refractive_indices_for_light_polarised": {"along a": 1.415, "along b": 1.477, "along c": 1.64}}, "measured": ["Measured on (NPF2)4 (P21/c): refractive index 1.46 (at 589 nm, greatest principal value).", "Measured on (PNF2)4 (monoclinic, P21/c): refractive index 1.428 (single crystal, middle principal value).", "Measured on (NPF2)4 (P21/c): refractive index 1.463 (at 589 nm, greatest principal value, 293 K).", "Measured on (NPF2)4 (P21/c): refractive index 1.379 (at 589 nm, least principal value, 293 K).", "Measured on (NPF2)4 (P21/c): refractive index 1.43 (at 589 nm, middle principal value)."], "structure": {"cell": {"a": 8.373, "b": 5.143, "c": 4.907}, "sites": [["P", "4a", 0, 0.144, 0], ["N", "4a", 0, 0.0999, 0.3135], ["F", "8b", 0.1399, 0.3279, 0.9304]], "relaxed_in": "r²SCAN+rVV10", "starting_structure": "a calculated one from the Materials Project"}, "ground_state": {"method": "r²SCAN+rVV10", "program": "dft", "energy_above_hull_meV_per_atom": 0, "magnetic_order": "none"}, "notes_on_the_results": {"notes": ["The electrons' response keeps r²SCAN's own gap, which is about 6.6 eV on its k-mesh, though a mesh can miss the band edges. The cell is clamped, as above its acoustic resonances, so the part that a piezoelectric strain adds is left out.", "The ratio of n³r to the clamped permittivity along the field is largest for about the same light and field as n³r."]}, "run_times": {"this_property": ["r²SCAN DFPT Raman tensors and χ⁽²⁾ with their ground state (8 atoms, 4×4×4 k-mesh, 4×4×4 k-mesh for the density and further k-points of its own for the field's response): 13 s on 16 vCPUs (AMD EPYC).", "r²SCAN+rVV10 finite-difference Γ-point phonons with their ground state (8 atoms, 96 k-points): 18 s on 16 vCPUs (AMD EPYC).", "r²SCAN DFPT permittivity and Born charges with their ground state (8 atoms, 96 k-points, further k-points of its own for the field's response): 9 s on 4 vCPUs (AMD EPYC).", "Together these used 8.9 vCPU-minutes."]}}